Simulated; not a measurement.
{"step": "CH3CH2OH* → CH3CH2O* + H*", "covered_by": "Br*, 6 in the cell, or 5.3 a nm²", "face": "Mo(110)", "about": "Part of a network of reactions for the thermal atomic layer deposition of Mo on itself. The slab was cut from the crystal at rev-vdW-DF2's lattice (a = 3.149 Å), and is 6.7 Å thick, with its lowest 50% of atoms held. In rev-vdW-DF2's tests of this slab with Cl, CO and an adatom, a finer k-mesh than the energies' moved an energy of adsorption by up to 0.03 eV (1.5%), a wider cell (where the site was the same) by 0.02 eV (0.8%), and more held layers by 0.02 eV (0.9%), where the percentages are of those energies' mean size. ", "method": "Plane-wave PAW DFT in our DFT code. rev-vdW-DF2 made the structures and vibrations, from starts that learned potentials proposed, and r²SCAN+rVV10, optB88-vdW and RPBE are single points on those structures. optB88-vdW is close kin to rev-vdW-DF2, so their agreement shows little. RPBE has no dispersion, so it binds large fragments too weakly, to the slab and to each other. A star marks what is adsorbed. Energies are electronic, with no zero-point energy unless they say so. PET-MAD ran with D3 dispersion. The slab is Mo64, with its lowest 32 atoms held, in a cell of 1.12 nm² by 25 Å, with a dipole correction. Its k-mesh is 2×2 shifted for structures and 3×3 for energies, which are extrapolated from a Gaussian smearing of 0.2 eV. Each energy had a search for lower electronic states. rev-vdW-DF2's also tested for a magnet, and the other methods have spin only where it found one. In a bond or a structure the slab's atoms are marked (s) and the layer's (l), and z is from the slab's highest atom under the layer alone. Atoms count as bonded within 1.22 times the sum of their covalent radii plus 0.1 Å, and hollows of different stacking aren't told apart. Wavenumbers are with the slab held still, so by the reduced mass the stretch of a bond to one of its atoms is too low, by up to about half where that atom is much the lighter. The layer is held still too, so the stretch of a heavy atom's bond to one of its light atoms can be several times too low. The layer's copies are spectators, and whatever the equation names is added to them. Every structure has that same count, which stay whole on the slab but are arranged anew, and its energy is taken against the layer alone, as its own search arranged it, which needn't be the lowest way. What is added can squeeze the spectators into the rest of a small cell, which can cost more than on a wide face at this coverage. Only a metal atom that is added, bare or in a complex, may bond to spectators, and not if one of its ligands is their like. Any other bond to one counts as another species, and so as another step. Whether such a layer would form, or last at a process's temperature, isn't tested here. Each reactant and product is at its lowest found, in a cell of its own with the whole layer.", "the_layer_alone_in_rev-vdW-DF2": {"copies_by_their_bonds": {"Br to 3 Mo": 6}}, "search": "The learned potential PET-MAD began 18 scans and 40 guesses with the bonds half made, tried tops in 64 further arrangements of the spectators, and refined the lowest. DFT tried 3 of its lowest paths, and a lower one may exist. Moves between sites, of the spectators too, are taken to be faster than the step.", "known_errors": ["Against 15 barriers of small molecules on Ru, Rh, Ir and NiAl, derived from measurements (three are those of functionals that match molecular beams, one of them RPBE), the mean absolute error was 0.41 eV (46% of the mean size) in rev-vdW-DF2, 0.50 (55%) in r²SCAN+rVV10, 0.35 (39%) in optB88-vdW and 0.16 (18%) in RPBE. On average rev-vdW-DF2 put the 7 from the gas 0.56 eV (77%) too low, the 5 splittings on the surface 0.29 eV (31%) too low and the 3 recombinations 0.28 eV (22%) too high. In rev-vdW-DF2, 29 differences between them of over 0.2 eV (0.87 on average) were 58% off, and 86% had the right sign. So rev-vdW-DF2 missed our pass mark (0.2 eV and 25%, with differences under 50% off and 85% right in sign). RPBE met it. Trends between faces are barely tested. No measured case had a halogen, a precursor or a large ligand, or was on Mo or a silicide.", "That check is of clean faces. Among spectators only two values were checked, water's binding among O on Ru and CO's barrier to burning among O on Rh (with 0.44 of a layer, against the measured 0.5), and the mean absolute error was 0.18 eV (20% of the mean size) in rev-vdW-DF2, 0.33 (37%) in r²SCAN+rVV10, 0.18 (21%) in optB88-vdW and 0.27 (30%) in RPBE. These are too few for a pass.", "A lower arrangement may exist. A fragment that is no step's reactant has seldom had such a start.", "Of 161 random states and tops on covered faces, a search twice as long from another seed found one lower by over 0.1 eV for 29 (18%), by 1.12 eV at most, and only a higher one for 25. It found one for 1 of the 2 that had none.", "In 14 random cases with no spin in the narrower cells, VASP's r²SCAN+rVV10 gave the saddles' heights over their two ends within 0.008 eV of this program's on average (1.0% of their mean size), and 0.04 eV at worst."], "outcome": "The top is a saddle that was converged on DFT's forces, with a negative curvature along its mode. DFT relaxations from its two sides gave the structures before and after it. Those could stop at 0.05 eV/Å, so either may be a shelf and no true minimum.", "top_above_the_reactants_eV": {"covered": {"rev-vdW-DF2": 0.5, "r²SCAN+rVV10": 0.54, "optB88-vdW": 0.53, "RPBE": 0.76, "range": "0.26 eV, 45% of their mean size (0.04 eV without RPBE)"}, "clean": {"rev-vdW-DF2": 0.24, "r²SCAN+rVV10": 0.26, "optB88-vdW": 0.26, "RPBE": 0.29}}, "top_above_the_free_molecule_eV": {"covered": {"rev-vdW-DF2": -0.26, "r²SCAN+rVV10": -0.35, "optB88-vdW": -0.3, "RPBE": 0.79, "range": "1.14 eV, 268% of their mean size (0.09 eV without RPBE)", "signs": "differ, but only by RPBE's"}, "clean": {"rev-vdW-DF2": -0.69, "r²SCAN+rVV10": -0.82, "optB88-vdW": -0.7, "RPBE": 0.15}}, "top_above_the_products_eV": {"covered": {"rev-vdW-DF2": 1.71, "r²SCAN+rVV10": 1.93, "optB88-vdW": 1.7, "RPBE": 1.49, "range": "0.44 eV, 26% of their mean size (0.23 eV without RPBE)"}, "clean": {"rev-vdW-DF2": 1.84, "r²SCAN+rVV10": 1.98, "optB88-vdW": 1.89, "RPBE": 1.69}}, "reaction_energy_eV": {"covered": {"rev-vdW-DF2": -1.22, "r²SCAN+rVV10": -1.39, "optB88-vdW": -1.17, "RPBE": -0.74, "range": "0.65 eV, 58% of their mean size (0.22 eV without RPBE)", "signs": "agree"}, "clean": {"rev-vdW-DF2": -1.61, "r²SCAN+rVV10": -1.72, "optB88-vdW": -1.63, "RPBE": -1.41}}, "rise_of_the_top_from_the_clean_face_eV": {"rev-vdW-DF2": 0.43, "r²SCAN+rVV10": 0.47, "optB88-vdW": 0.4, "RPBE": 0.64, "range": "0.24 eV, 49% of their mean size (0.07 eV without RPBE)", "signs": "agree"}, "rates": {"about": "By transition-state theory, at kT/h over the highest in free energy of the top and the two sides, with no tunnelling, diffusion or count of equivalent paths. Where two fragments meet, a constant is per site, and is to be multiplied by both coverages. The adsorbate's atoms vibrate harmonically on a rigid slab, with imaginary modes and those under 50 cm⁻¹ raised to that, which understates the entropy of what is loosely bound. They leave out the layer's own vibrations and the entropy of its arrangements.", "°C": [200, 300, 400], "forward": {"rev-vdW-DF2_zero_point_change_to_the_top_eV": -0.18, "rev-vdW-DF2_prefactor_over_the_top_at_300_°C_per_s": "1.9e+12", "log10_rate_constant_per_s": {"rev-vdW-DF2": [8.9, 9.5, 10.0], "r²SCAN+rVV10": [8.4, 9.1, 9.6], "optB88-vdW": [8.5, 9.2, 9.7], "RPBE": [6.1, 7.2, 8.0], "range": [2.8, 2.3, 2.0], "range_without_RPBE": [0.5, 0.4, 0.4]}}, "backward": {"rev-vdW-DF2_zero_point_change_to_the_top_eV": -0.08, "rev-vdW-DF2_prefactor_over_the_top_at_300_°C_per_s": "4.9e+13", "log10_rate_constant_per_s": {"rev-vdW-DF2": [-3.8, -0.7, 1.5], "r²SCAN+rVV10": [-6.1, -2.6, -0.1], "optB88-vdW": [-3.7, -0.6, 1.6], "RPBE": [-1.4, 1.3, 3.2], "range": [4.7, 3.9, 3.3], "range_without_RPBE": [2.4, 2.0, 1.7]}}, "from_the_gas": {"about": "Of an ideal gas that is trapped at every collision, and then either leaves or takes this step, on 15 sites a nm². It assumes a free way to where the path begins, which may be a ready hole in the layer, so the real chance may be orders of magnitude lower.", "collisions_per_site_and_s_at_10_Pa": [12000.0, 11000.0, 10000.0], "log10_chance_per_collision_if_the_way_in_is_free": {"rev-vdW-DF2": [-0.3, -0.8, -1.1], "r²SCAN+rVV10": [-0.1, -0.2, -0.5], "optB88-vdW": [-0.2, -0.5, -0.8], "RPBE": [-11.3, -9.9, -8.9], "range": [11.2, 9.7, 8.4], "range_without_RPBE": [0.2, 0.6, 0.6]}}}, "in_rev-vdW-DF2": {"apart": {"CH3CH2OH*": "O to 1 Mo", "CH3CH2O*": "O to 3 Mo", "H*": "H to 3 Mo"}, "along_the_path": {"before": {"eV_against_the_top_on_the_structures_mesh": -0.37, "parting_O8–H9_Å": 0.98, "bonded": "O to 1 Mo"}, "top": {"eV_against_the_top_on_the_structures_mesh": 0.0, "parting_O8–H9_Å": 1.21, "bonded": "O to 2 Mo"}, "after": {"eV_against_the_top_on_the_structures_mesh": -1.61, "parting_O8–H9_Å": 2.72, "bonded": "O to 3 Mo; H to 3 Mo"}}, "at_the_top": {"bonds_to_the_slab_Å": {"O8–Mo(s)": [2.23, 2.29]}, "own_bonds_Å": {"C1–H2": 1.1, "C1–H3": 1.1, "C1–H4": 1.1, "C1–C5": 1.51, "C5–H6": 1.1, "C5–H7": 1.1, "C5–O8": 1.47, "O8–H9": 1.21}, "bader_charge_e": -0.34, "bader_charges_e": {"C1": 0.03, "H2": 0.01, "H3": 0.01, "H4": 0.01, "C5": 0.42, "H6": 0.02, "H7": 0.03, "O8": -1.08, "H9": 0.21}, "work_function_eV": {"the_layer_alone": 4.43, "with_it": 4.01}, "wavenumbers_cm-1": "1243i 64 67 92 182 210 232 318 474 722 779 823 977 1069 1109 1216 1261 1342 1362 1433 1435 1451 2941 2947 2986 3015 3027", "to_the_nearest_spectators_Å": ["H6–Br(l) 3.22", "H9–Br(l) 3.26", "H2–Br(l) 3.31"], "structure_Å": "C1 0.00 0.00 4.13; H2 1.00 0.46 4.09; H3 -0.75 0.79 3.98; H4 -0.15 -0.44 5.13; C5 -0.14 -1.08 3.08; H6 -1.14 -1.55 3.10; H7 0.61 -1.88 3.19; O8 0.07 -0.52 1.74; H9 -0.40 0.54 1.42; Mo(s) -1.07 -0.91 -0.13; Mo(s) 1.61 -0.91 0.09; Br(l) -4.00 -2.66 2.12; Br(l) -3.56 1.04 2.06; Br(l) 1.94 2.88 2.04"}}, "doubts": ["The barrier to getting through the layer from the gas has no estimate here, and may be what limits this step."], "run_times": ["a search for a fragment's layers with the learned potential PET-MAD (78 atoms): 1,186 s on 16 vCPUs (AMD EPYC).", "anneals by molecular dynamics, and relaxations with a learned potential, and not DFT (70 atoms): 137 s on one shared H100.", "relaxations with a learned potential, and not DFT (70 atoms): 1 s on one shared H100.", "rev-vdW-DF2 relaxation of a slab in our DFT code, 5 runs (70 atoms): 35 to 64 s each on 16 vCPUs (AMD EPYC, Intel Xeon).", "rev-vdW-DF2 single point on a slab in our DFT code, with a search for lower electronic states, 4 runs (70 to 79 atoms): 18 to 676 s each on 16 vCPUs (AMD EPYC, Intel Xeon).", "a search for a fragment's poses with the learned potential PET-MAD (73 atoms): 307 s on 16 vCPUs (AMD EPYC).", "a search for a step's saddles with the learned potential PET-MAD, 2 runs (73 to 79 atoms): 911 to 959 s each on 16 vCPUs (AMD EPYC).", "a search for a fragment's poses among spectators with the learned potential PET-MAD (79 atoms): 335 s on 16 vCPUs (AMD EPYC).", "rev-vdW-DF2 search for a saddle and its ends in our DFT code, with the learned potential PET-MAD choosing the steps (79 atoms): 1,618 s on 16 vCPUs (AMD EPYC).", "r²SCAN+rVV10 single point on a slab in our DFT code, with a search for lower electronic states, 2 runs (70 to 79 atoms): 139 to 144 s each on 16 vCPUs (AMD EPYC).", "optB88-vdW single point on a slab in our DFT code, with a search for lower electronic states, 2 runs (70 to 79 atoms): 65 to 70 s each on 16 vCPUs (AMD EPYC, Intel Xeon).", "RPBE single point on a slab in our DFT code, with a search for lower electronic states, 2 runs (70 to 79 atoms): 48 to 57 s each on 16 vCPUs (Intel Xeon).", "rev-vdW-DF2 force constants of an adsorbate by finite differences in our DFT code, 2 runs (79 atoms): 521 to 596 s each on 16 vCPUs (AMD EPYC, Intel Xeon)."]}